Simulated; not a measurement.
{"series": "direct exchange between the top two layers, as the cover changes (dopant: Sn; crystal: Si; face: (001)-2×1)", "what_changes": "the cover", "about": "These values are gathered from the members' own records, and the series may have further members that aren't given here. A pair of members is compared in the methods that have both. The methods disagree on it if two put it in opposite orders, each by more than any stated margin, and it's otherwise too close to tell if one is within that margin. Signs are counted likewise. A percentage is null where the mean size is within the margin. Agreement between methods doesn't show that they're right.", "quantities": [{"quantity": "the barrier from the lowest earlier minimum on the surface to the saddle, in eV", "methods_and_checks": [{"for": ["Cl", "none"], "about": "Plane-wave PAW DFT on slabs in the DFT code, with no zero-point terms. A learned potential proposed the structures, r²SCAN+rVV10 converged them, and any other method is a single point on those. This sort of step hasn't been checked against measurements. Where 17 of our saddles' energies from the gas were set against experiments, mostly for small molecules on silicon and metals, r²SCAN+rVV10 was off by 0.38 eV on average (70% of their mean size), and too low in 16. On the same structures the error was 0.30 eV (55%) in rev-vdW-DF2, 0.28 eV (51%) in RPBE. RPBE has no dispersion term, so can put a state that dispersion binds, as it does a large adsorbed molecule, far too high. The methods' agreement is therefore also counted without it."}, {"for": ["H"], "about": "Plane-wave PAW DFT on slabs in the DFT code, with no zero-point terms. A learned potential proposed the structures, r²SCAN+rVV10 converged them, and any other method is a single point on those. This sort of step hasn't been checked against measurements. Where 17 of our saddles' energies from the gas were set against experiments, mostly for small molecules on silicon and metals, r²SCAN+rVV10 was off by 0.38 eV on average (70% of their mean size), and too low in 16. On the same structures the error was 0.30 eV (55%) in rev-vdW-DF2, 0.28 eV (51%) in RPBE. RPBE has no dispersion term, so can put a state that dispersion binds, as it does a large adsorbed molecule, far too high. The methods' agreement is therefore also counted without it. A value “on a cluster” is a hybrid's on the slab, corrected to the named method on a cluster that is cut from it, and so isn't independent of that hybrid's."}], "members": [{"member": "Cl", "r²SCAN+rVV10": 2.91, "HSE06-D3(BJ)": 3.03, "rev-vdW-DF2": 2.64, "RPBE": 2.97}, {"member": "H", "r²SCAN+rVV10": 3.11, "HSE06-D3(BJ)": 3.12, "rev-vdW-DF2": 2.77, "RPBE": 2.69, "ωB97M-V on a cluster": 3.45}, {"member": "none", "note": "Its own record lists a doubt. In one of its states a bare dimer is flat, and the methods disagree on what that costs.", "r²SCAN+rVV10": 1.12, "HSE06-D3(BJ)": 1.17, "rev-vdW-DF2": 0.85, "RPBE": 0.88}], "agreement": {"margin": 0.03, "all methods but RPBE and ωB97M-V on a cluster": {"on_each_member's_sign": {"agree": 3, "disagree": 0}, "on_each_pair's_order": {"agree": 3, "disagree": 0}}, "all methods": {"on_each_member's_sign": {"agree": 3, "disagree": 0}, "on_each_pair's_order": {"agree": 2, "disagree": 1}}, "HSE06-D3(BJ) against r²SCAN+rVV10": {"on_each_member's_sign": {"agree": 3, "disagree": 0}, "on_each_pair's_order": {"agree": 3, "disagree": 0}, "mean_difference": 0.06, "mean_absolute_difference_as_percent_of_the_mean_size": 2.5, "mean_absolute_difference_in_changes_between_members_as_percent_of_their_mean_size": 5.5}, "rev-vdW-DF2 against r²SCAN+rVV10": {"on_each_member's_sign": {"agree": 3, "disagree": 0}, "on_each_pair's_order": {"agree": 3, "disagree": 0}, "mean_difference": -0.293, "mean_absolute_difference_as_percent_of_the_mean_size": 12.3, "mean_absolute_difference_in_changes_between_members_as_percent_of_their_mean_size": 3.5}, "RPBE against r²SCAN+rVV10": {"on_each_member's_sign": {"agree": 3, "disagree": 0}, "on_each_pair's_order": {"agree": 2, "disagree": 1}, "mean_difference": -0.2, "mean_absolute_difference_as_percent_of_the_mean_size": 10.1, "mean_absolute_difference_in_changes_between_members_as_percent_of_their_mean_size": 24.1}}}, {"quantity": "the largest rise on the whole way from the reactants to the products, any desorption included, in eV", "methods_and_checks": [{"for": ["Cl", "none"], "about": "Plane-wave PAW DFT on slabs in the DFT code, with no zero-point terms. A learned potential proposed the structures, r²SCAN+rVV10 converged them, and any other method is a single point on those. This sort of step hasn't been checked against measurements. Where 17 of our saddles' energies from the gas were set against experiments, mostly for small molecules on silicon and metals, r²SCAN+rVV10 was off by 0.38 eV on average (70% of their mean size), and too low in 16. On the same structures the error was 0.30 eV (55%) in rev-vdW-DF2, 0.28 eV (51%) in RPBE. RPBE has no dispersion term, so can put a state that dispersion binds, as it does a large adsorbed molecule, far too high. The methods' agreement is therefore also counted without it."}, {"for": ["H"], "about": "Plane-wave PAW DFT on slabs in the DFT code, with no zero-point terms. A learned potential proposed the structures, r²SCAN+rVV10 converged them, and any other method is a single point on those. This sort of step hasn't been checked against measurements. Where 17 of our saddles' energies from the gas were set against experiments, mostly for small molecules on silicon and metals, r²SCAN+rVV10 was off by 0.38 eV on average (70% of their mean size), and too low in 16. On the same structures the error was 0.30 eV (55%) in rev-vdW-DF2, 0.28 eV (51%) in RPBE. RPBE has no dispersion term, so can put a state that dispersion binds, as it does a large adsorbed molecule, far too high. The methods' agreement is therefore also counted without it. A value “on a cluster” is a hybrid's on the slab, corrected to the named method on a cluster that is cut from it, and so isn't independent of that hybrid's."}], "members": [{"member": "Cl", "r²SCAN+rVV10": 2.91, "HSE06-D3(BJ)": 3.03, "rev-vdW-DF2": 2.64, "RPBE": 2.97}, {"member": "H", "r²SCAN+rVV10": 3.11, "HSE06-D3(BJ)": 3.12, "rev-vdW-DF2": 2.77, "RPBE": 2.69, "ωB97M-V on a cluster": 3.45}, {"member": "none", "note": "Its own record lists a doubt. In one of its states a bare dimer is flat, and the methods disagree on what that costs.", "r²SCAN+rVV10": 1.12, "HSE06-D3(BJ)": 1.17, "rev-vdW-DF2": 0.85, "RPBE": 0.88}], "agreement": {"margin": 0.03, "all methods but RPBE and ωB97M-V on a cluster": {"on_each_member's_sign": {"agree": 3, "disagree": 0}, "on_each_pair's_order": {"agree": 3, "disagree": 0}}, "all methods": {"on_each_member's_sign": {"agree": 3, "disagree": 0}, "on_each_pair's_order": {"agree": 2, "disagree": 1}}, "HSE06-D3(BJ) against r²SCAN+rVV10": {"on_each_member's_sign": {"agree": 3, "disagree": 0}, "on_each_pair's_order": {"agree": 3, "disagree": 0}, "mean_difference": 0.06, "mean_absolute_difference_as_percent_of_the_mean_size": 2.5, "mean_absolute_difference_in_changes_between_members_as_percent_of_their_mean_size": 5.5}, "rev-vdW-DF2 against r²SCAN+rVV10": {"on_each_member's_sign": {"agree": 3, "disagree": 0}, "on_each_pair's_order": {"agree": 3, "disagree": 0}, "mean_difference": -0.293, "mean_absolute_difference_as_percent_of_the_mean_size": 12.3, "mean_absolute_difference_in_changes_between_members_as_percent_of_their_mean_size": 3.5}, "RPBE against r²SCAN+rVV10": {"on_each_member's_sign": {"agree": 3, "disagree": 0}, "on_each_pair's_order": {"agree": 2, "disagree": 1}, "mean_difference": -0.2, "mean_absolute_difference_as_percent_of_the_mean_size": 10.1, "mean_absolute_difference_in_changes_between_members_as_percent_of_their_mean_size": 24.1}}}, {"quantity": "the reaction energy, in eV", "methods_and_checks": [{"for": ["Cl", "none"], "about": "Plane-wave PAW DFT on slabs in the DFT code, with no zero-point terms. A learned potential proposed the structures, r²SCAN+rVV10 converged them, and any other method is a single point on those. This sort of step hasn't been checked against measurements. Where 17 of our saddles' energies from the gas were set against experiments, mostly for small molecules on silicon and metals, r²SCAN+rVV10 was off by 0.38 eV on average (70% of their mean size), and too low in 16. On the same structures the error was 0.30 eV (55%) in rev-vdW-DF2, 0.28 eV (51%) in RPBE. RPBE has no dispersion term, so can put a state that dispersion binds, as it does a large adsorbed molecule, far too high. The methods' agreement is therefore also counted without it."}, {"for": ["H"], "about": "Plane-wave PAW DFT on slabs in the DFT code, with no zero-point terms. A learned potential proposed the structures, r²SCAN+rVV10 converged them, and any other method is a single point on those. This sort of step hasn't been checked against measurements. Where 17 of our saddles' energies from the gas were set against experiments, mostly for small molecules on silicon and metals, r²SCAN+rVV10 was off by 0.38 eV on average (70% of their mean size), and too low in 16. On the same structures the error was 0.30 eV (55%) in rev-vdW-DF2, 0.28 eV (51%) in RPBE. RPBE has no dispersion term, so can put a state that dispersion binds, as it does a large adsorbed molecule, far too high. The methods' agreement is therefore also counted without it. A value “on a cluster” is a hybrid's on the slab, corrected to the named method on a cluster that is cut from it, and so isn't independent of that hybrid's."}], "members": [{"member": "Cl", "r²SCAN+rVV10": 0.0, "HSE06-D3(BJ)": 0.03, "rev-vdW-DF2": -0.01, "RPBE": -0.07}, {"member": "H", "r²SCAN+rVV10": 0.04, "HSE06-D3(BJ)": 0.05, "rev-vdW-DF2": 0.02, "RPBE": -0.01, "ωB97M-V on a cluster": 0.1}, {"member": "none", "note": "Its own record lists a doubt. In one of its states a bare dimer is flat, and the methods disagree on what that costs.", "r²SCAN+rVV10": -0.7, "HSE06-D3(BJ)": -0.67, "rev-vdW-DF2": -0.75, "RPBE": -0.78}], "agreement": {"margin": 0.03, "all methods but RPBE and ωB97M-V on a cluster": {"on_each_member's_sign": {"agree": 1, "disagree": 0, "too_close_to_tell": 2}, "on_each_pair's_order": {"agree": 2, "disagree": 0, "too_close_to_tell": 1}}, "all methods": {"on_each_member's_sign": {"agree": 1, "disagree": 0, "too_close_to_tell": 2}, "on_each_pair's_order": {"agree": 2, "disagree": 0, "too_close_to_tell": 1}}, "HSE06-D3(BJ) against r²SCAN+rVV10": {"on_each_member's_sign": {"agree": 2, "disagree": 0, "too_close_to_tell": 1}, "on_each_pair's_order": {"agree": 2, "disagree": 0, "too_close_to_tell": 1}, "mean_difference": 0.0233, "mean_absolute_difference_as_percent_of_the_mean_size": 9.5, "mean_absolute_difference_in_changes_between_members_as_percent_of_their_mean_size": 2.7}, "rev-vdW-DF2 against r²SCAN+rVV10": {"on_each_member's_sign": {"agree": 1, "disagree": 0, "too_close_to_tell": 2}, "on_each_pair's_order": {"agree": 2, "disagree": 0, "too_close_to_tell": 1}, "mean_difference": -0.0267, "mean_absolute_difference_as_percent_of_the_mean_size": 10.8, "mean_absolute_difference_in_changes_between_members_as_percent_of_their_mean_size": 5.4}, "RPBE against r²SCAN+rVV10": {"on_each_member's_sign": {"agree": 1, "disagree": 0, "too_close_to_tell": 2}, "on_each_pair's_order": {"agree": 3, "disagree": 0}, "mean_difference": -0.0667, "mean_absolute_difference_as_percent_of_the_mean_size": 27.0, "mean_absolute_difference_in_changes_between_members_as_percent_of_their_mean_size": 4.1}}}]}